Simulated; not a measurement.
{"formula": "WRh2Cu", "space_group": "Pmmn", "property": "plasma frequency and Fermi velocity", "method": {"name": "r²SCAN", "program": "The DFT code and BoltzTraP2 26.3.1", "known_error": "In our tests on 28 metals, its plasma frequencies missed the measured ones by 13% in the median and were mostly too high, most of all in the magnets Fe and FeSn, at 1.7 and 2.6 times the measured."}, "notes": ["BoltzTraP2 interpolated the bands from 322 irreducible k-points. The sums over the Fermi surface are at 300 K, without spin–orbit coupling. The plasma frequency is Drude's, unscreened. All electrons are taken to have one mean free path λ, which isn't calculated. Correlations that make electrons heavier are left out."], "structure": {"origin_choice": 2, "cell": {"a": 4.337, "b": 5.457, "c": 4.601}, "sites": [["W", "2a", 0.25, 0.25, 0.1652], ["Rh", "4e", 0.25, 0.0023, 0.6833], ["Cu", "2b", 0.25, 0.75, 0.177]], "relaxed_in": "r²SCAN", "starting_structure": "a calculated one from the Alexandria database"}, "values": {"plasma_frequency_eV": 4.41, "rms_fermi_velocity_1e5_m_per_s": 4.98, "resistivity_times_mean_free_path_1e-16_ohm_m2": 13.3, "lowest_plasma_frequency_eV": 3.23, "highest_plasma_frequency_eV": 5.1, "resistivity_times_mean_free_path_along_best_axis_1e-16_ohm_m2": 9.95, "resistivity_times_mean_free_path_along_worst_axis_1e-16_ohm_m2": 24.6}, "ground_state": {"method": "r²SCAN", "program": "dft", "energy_above_hull_meV_per_atom": 40, "magnetic_order": "none"}, "notes_on_the_results": {"notes": ["The plasma frequency is 5.10 eV along a, 4.70 along b and 3.23 along c, with a root mean square of 4.41. On their own k-mesh, these sums have 0.41 states per eV and atom at the Fermi level.", "The resistivity times λ is 9.95 × 10⁻¹⁶ Ω m² along a, 11.7 along b and 24.6 along c, with a harmonic mean of 13.3."]}, "run_times": {"this_property": ["r²SCAN single point with band energies (8 atoms, 420 k-points, bands at 128 k-points): 32 s on 4 vCPUs (Intel Xeon).", "r²SCAN single point with band energies, 2 runs (8 atoms, 420 k-points): 7 s (bands at 322 k-points) and 12 s (bands at 320 k-points) on 16 vCPUs (AMD EPYC).", "BoltzTraP2, band interpolation and Boltzmann transport, 2 runs (8 atoms, 6 bands): 4 s (128 irreducible k-points) and 5 s (322 irreducible k-points) on 4 vCPUs (Intel Xeon).", "Together these used 7.8 vCPU-minutes."]}}